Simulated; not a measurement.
{"formula": "CsAuI3", "space_group": "I4/mmm", "property": "relaxed structure and ground state", "method": {"name": "PBEsol", "program": "VASP 6.6.1", "in_general": "The crystal is relaxed with density functional theory in VASP, a plane-wave PAW code, using PBEsol, a GGA functional, with spin. DFT starts from a learned potential's guess (PET-MAD or PET-OMat) where that lies near the starting structure, and from the starting structure too where the guess goes far. A few collinear magnetic orders are tried wherever a moment survives, and the relaxation keeps the starting symmetry unless such an order lowers it. All this is at 0 K, for perfectly ordered crystals, without zero-point energy, spin–orbit coupling, a Hubbard U or long-range dispersion forces. VASP gives the energies, forces and stresses, and our own optimiser moves the atoms and the cell, with the stress corrected for the finite cutoff.", "caveats": ["Spin–orbit coupling, which is left out, may narrow or close this gap. In our tests on 207 iodides, pooled over methods from PBE and r²SCAN to hybrids and G₀W₀, it took 0.2 eV off the gap in the median, and up to 0.5."]}, "values": {"volume_Å3_per_atom": 39.56, "density_g_per_cm3": 5.97, "formation_energy_eV_per_atom": -0.71, "band_gap_eV": 0.41, "least_direct_gap_eV": 0.44, "magnetic_order": "none"}, "structure": {"cell": {"a": 8.144, "c": 11.928}, "sites": [["Cs", "4d", 0, 0.5, 0.25], ["Au", "2a", 0, 0, 0], ["Au", "2b", 0, 0, 0.5], ["I", "4e", 0, 0, 0.2191], ["I", "8h", 0.2673, 0.2673, 0]], "relaxed_in": "PBEsol", "starting_structure": "a measured one from the Crystallography Open Database", "before_relaxation": {"space_group": "I4/mmm", "cell": {"a": 8.284, "c": 12.092}, "sites": [["Cs", "4d", 0, 0.5, 0.25], ["Au", "2a", 0, 0, 0], ["Au", "2b", 0, 0, 0.5], ["I", "4e", 0, 0, 0.2139], ["I", "8h", 0.2742, 0.2742, 0]]}}, "measured": ["Measured at 297 K: a = 8.284 Å and c = 12.092 Å (Matsushita et al., Acta Crystallographica C, 1997; COD 2006239). The relaxed volume is 4.7% smaller. In the measured cell, the relaxed fractional coordinates put every atom within 0.09 Å of its measured place."], "notes_on_the_results": {"notes": ["Relaxed CsAuI₃: space group I4/mmm, 10 atoms in the primitive cell, 39.56 Å³ per atom, 5.97 g/cm³", "Neighbours: Cs has 12 I (4 at 4.09 and 8 at 4.15 Å) [CsI₁₂ cuboctahedron]. Au1 has 6 I (2 at 2.61 and 4 at 3.08 Å, the nearest two 180° apart). Au2 has 6 I (4 at 2.68 and 2 at 3.35 Å) [AuI₄ square]. I1 has 2 Au at 2.61 and 3.35 Å (180° apart) and 4 Cs at 4.09 Å. I2 has 2 Au at 2.68 and 3.08 Å (180° apart) and 4 Cs at 4.15 Å.", "Formation energy: −0.710 eV per atom, from bcc Cs (space group Im-3m), fcc Au (space group Fm-3m) and solid I₂ (space group Cmce).", "Magnetism: no moments survive from a start with parallel spins.", "Band gap (PBEsol): 0.41 eV, indirect, from a point near k = (0.41, 0, 0.03) to a point near k = (0.49, 0, 0.02). At their nearest, the two edges' k-points lie 0.06 Å⁻¹ apart. The least direct gap is 0.44 eV, at a point near k = (0.46, 0, 0.04). Spin–orbit coupling, which is left out, may narrow or close this gap. In our tests on 207 iodides, pooled over methods from PBE and r²SCAN to hybrids and G₀W₀, it took 0.2 eV off the gap in the median, and up to 0.5. Here k is in the reciprocal axes of the conventional cell."]}, "run_times": {"this_calculation": ["VASP, PBEsol single point, 2 runs (10 atoms): 37 s (16 k-points, spin-polarised, light settings) and 75 s (4×4×4 k-mesh) on 16 vCPUs (Intel Xeon).", "The learned potential PET-OMat, finite-difference Hessian to precondition DFT's relaxation, 2 runs (10 atoms): 7 to 8 s each on 4 vCPUs (Intel Xeon).", "VASP, PBEsol relaxation, 2 runs (10 atoms): 2.3 min (75 k-points, 3 steps) and 2.4 min (3×3×3 k-mesh, 4 steps) on 16 vCPUs.", "VASP, PBEsol single point with band energies (10 atoms, 75 k-points, bands at 149 k-points): 3.2 min on 16 vCPUs (AMD EPYC).", "Together these used 2.6 vCPU-hours."]}}